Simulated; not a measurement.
{"formula": "BaMgAg2Zn", "space_group": "Imm2", "property": "electric field gradients and quadrupole couplings", "method": {"name": "r²SCAN", "program": "dft", "known_error": "In our tests on 74 crystals, 83 quadrupole couplings of various elements lay typically 10% from the measured ones, and within 25% four times in five, though small ones can be far off."}, "notes": ["The gradients are for atoms at rest. Vzz is the tensor's principal value of largest size. A coupling is the size of eQVzz/h, for the isotope's tabulated quadrupole moment Q (Stone, IAEA, INDC(NDS)-0833, 2021). A site's number counts its element's sites in the structure's order."], "caution": "Some of these results are doubtful; see the notes after them.", "values": {"sites": {"Ba": {"Vzz_1e21_V_per_m2": 1.54, "asymmetry": 0.19, "isotope": "137Ba", "quadrupole_coupling_size_MHz": 8.81, "highest_NQR_line_MHz": 4.43}, "Mg": {"Vzz_1e21_V_per_m2": -0.58, "asymmetry": 0.26, "isotope": "25Mg", "quadrupole_coupling_size_MHz": 2.79, "highest_NQR_line_MHz": 0.826}, "Ag1": {"Vzz_1e21_V_per_m2": -7.82, "asymmetry": 0.07}, "Ag2": {"Vzz_1e21_V_per_m2": 0.91, "asymmetry": 0.71}, "Zn": {"Vzz_1e21_V_per_m2": -2.5, "asymmetry": 0.22, "Vzz_axis": "along c (towards a neighbouring Ag)", "isotope": "67Zn", "quadrupole_coupling_size_MHz": 7.38, "highest_NQR_line_MHz": 2.19}}}, "structure": {"cell": {"a": 4.373, "b": 4.523, "c": 12.462}, "sites": [["Ba", "2a", 0, 0, 0], ["Mg", "2b", 0, 0.5, 0.2515], ["Ag", "2a", 0, 0, 0.6088], ["Ag", "2b", 0, 0.5, 0.7563], ["Zn", "2a", 0, 0, 0.3848]], "relaxed_in": "r²SCAN", "starting_structure": "a calculated one from the Alexandria database"}, "ground_state": {"method": "r²SCAN", "program": "dft", "energy_above_hull_meV_per_atom": 67, "magnetic_order": "none"}, "notes_on_the_results": {"notes": ["At Ba, Mg, Ag1 and Ag2, a coarser mesh of k-points may change the gradient by up to a quarter, or by 0.04 × 10²¹ V/m² where it is small."]}, "run_times": {"this_property": ["r²SCAN single point with electric field gradients (5 atoms, 3,200 k-points): 32 s on 16 vCPUs (AMD EPYC).", "r²SCAN single point with electric field gradients (5 atoms, 1,600 k-points): 42 s on 4 vCPUs (AMD EPYC).", "Together these used 11 vCPU-minutes."]}}